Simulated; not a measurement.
{"formula": "MgGa2Br8", "space_group": "C2/c", "property": "electric field gradients and quadrupole couplings", "method": {"name": "r²SCAN+rVV10", "program": "dft", "known_error": "In our tests on 74 crystals, 83 quadrupole couplings of various elements lay typically 10% from the measured ones, and within 25% four times in five, though small ones can be far off."}, "notes": ["The gradients are for atoms at rest. Vzz is the tensor's principal value of largest size. A coupling is the size of eQVzz/h, for the isotope's tabulated quadrupole moment Q (Stone, IAEA, INDC(NDS)-0833, 2021). A site's number counts its element's sites in the structure's order.", "The remaining notes are on the crystal's structure and ground state.", "The gap of a halide in r²SCAN+rVV10 is typically 25 to 35% too narrow, by our tests."], "values": {"sites": {"Mg": {"Vzz_1e21_V_per_m2": -0.37, "asymmetry": 0.11, "isotope": "25Mg", "quadrupole_coupling_size_MHz": 1.78, "highest_NQR_line_MHz": 0.533}, "Ga": {"Vzz_1e21_V_per_m2": -4.08, "asymmetry": 0.38, "isotope": "69Ga", "quadrupole_coupling_size_MHz": 16.9, "highest_NQR_line_MHz": 8.64}, "Br1": {"Vzz_1e21_V_per_m2": 33.4, "asymmetry": 0.61, "Vzz_axis": "towards a neighbouring Ga", "isotope": "79Br", "quadrupole_coupling_size_MHz": 249, "highest_NQR_line_MHz": 132}, "Br2": {"Vzz_1e21_V_per_m2": 36.6, "asymmetry": 0.39, "Vzz_axis": "along c (towards a neighbouring Ga)", "isotope": "79Br", "quadrupole_coupling_size_MHz": 273, "highest_NQR_line_MHz": 140}, "Br3": {"Vzz_1e21_V_per_m2": 32.0, "asymmetry": 0.68, "Vzz_axis": "towards a neighbouring Ga", "isotope": "79Br", "quadrupole_coupling_size_MHz": 239, "highest_NQR_line_MHz": 128}, "Br4": {"Vzz_1e21_V_per_m2": 45.4, "asymmetry": 0.04, "Vzz_axis": "towards a neighbouring Ga", "isotope": "79Br", "quadrupole_coupling_size_MHz": 339, "highest_NQR_line_MHz": 170}}}, "structure": {"cell": {"a": 18.16, "b": 7.92, "c": 12.414, "beta": 131.92}, "sites": [["Mg", "4e", 0, -0.0083, 0.25], ["Ga", "8f", 0.0881, 0.2565, 0.5337], ["Br", "8f", 0.0746, 0.2323, 0.1934], ["Br", "8f", 0.0901, 0.2588, 0.7262], ["Br", "8f", 0.1597, 0.0076, 0.5304], ["Br", "8f", 0.1684, 0.4926, 0.5529]], "relaxed_in": "r²SCAN+rVV10", "starting_structure": "a guess, made by putting other elements into another crystal's structure, and relaxing or resizing it with learned potentials"}, "ground_state": {"method": "r²SCAN+rVV10", "program": "dft", "energy_above_hull_meV_per_atom": 0, "magnetic_order": "none"}, "notes_on_the_results": {"notes": ["By Löwdin's projections, Br1's p orbital along the axis of Vzz holds 1.58 electrons, and the two across it 1.90 each on average; Br2's p orbital along the axis of Vzz holds 1.58 electrons, and the two across it 1.91 each on average; Br4's p orbital along the axis of Vzz holds 1.52 electrons, and the two across it 1.91 each on average. These counts move charge from anions to cations, so they compare only between sites with like neighbours, and to about 0.03 electron. In our tests such counts followed large changes of a gradient, but not always those of about 10%."]}, "run_times": {"this_property": ["r²SCAN+rVV10 single point with electric field gradients (22 atoms, 60 k-points): 27 s on 16 vCPUs (Intel Xeon).", "r²SCAN+rVV10 single point (22 atoms, 60 k-points): 33 s on 16 vCPUs (Intel Xeon).", "Together these used 16 vCPU-minutes."]}}